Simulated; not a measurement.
{"material": "amorphous Hf₀.₉Si₀.₁O₂ on Ge", "family": "amorphous insulators on silicon, germanium and other cubic channels", "design": {"channel": "Ge", "host": "Hf", "guest": "Si", "share": 0.1, "nitrogen": 0}, "what": "one periodic stack of amorphous Hf₀.₉Si₀.₁O₂ and Ge(001), with two interfaces", "formula": "Hf37Ge88O98Si4", "method": "A stack is periodic, with two abrupt interfaces on Ge(001), and has no native oxide, interlayer, hydrogen or fixed charge. The insulator has just enough extra anions to take the electrons of the faces' cut bonds. The insulator was melted and quenched between the faces by the learned potential PET-MAD, with every mass set to 25 u, under restraints that keep the channel whole, its back bonds free of anions, the anions apart and the film unpolarised. Then r²SCAN relaxed it for up to about eight steps at one k-point, with the channel's inner planes held, and lined up the two sides by the potentials at their atoms. The insulator's edges are medians over 6 cells of the glass alone, which PET-MAD quenched and r²SCAN relaxed. They are from PBE0 with 1/ε∞ of exact exchange, in one snapshot of PET-MAD's zero-point and 300 K vibrations. The channel's edges are HSE06's at r²SCAN's lattice, with the valence edge raised as spin–orbit coupling raises r²SCAN's. The code is our DFT code, but for the channel's lattice and spin–orbit shift and the glass's ε∞, which are VASP's.", "check_against_measurements": {"summary": "This method failed its check, against internal photoemission from one group on 12 channels and photoemission from seven groups on silicon. Between channels, a change in the insulator's conduction edge over the channel's valence edge was 0.68 eV off (root mean square), where 0.5 was allowed and predicting no change gives 0.70. A change of insulator was 0.69 eV off for electrons, against 0.64, and 0.87 for holes, against 0.92. Without silica, both were about twice as far off as predicting no change. Against internal photoemission, the conduction edges of insulators other than silica lay 0.5 eV too low on silicon, on average, and 0.5 eV too high on germanium. Barriers for holes were 0.7 eV too high on average, and Al₂O₃'s and HfO₂'s on silicon 0.9 to 2.3 eV too high. Nine of the alloy channels weren't compared, SiGe among them. The channel's gap, which the barrier for electrons subtracts, is unchecked, as are the density, the permittivity and the bonds.", "properties": {}}, "caveats": ["The potential feels no long-range field, and it sets where the ions near the interface end up, and so the interface's dipole. Melting eight pairs again in r²SCAN moved their mean barriers by up to 0.7 eV, and the standard errors leave that out.", "A stack has a gap if r²SCAN gives it over 0.3 eV at its one k-point. The others are averaged in, and the mean is unsound if they are the majority.", "By our own rule, a cell is partly crystallised if its cations' strongest Bragg peak is over half a perfect crystal's. Glassy ones have 0.15 to 0.4 of it, and some lie between.", "The hybrid's gaps of these glasses can miss those of real films by about 2 eV either way. Silica's is 9.9 eV against a measured 8.9 (Afanas'ev and Stesmans, 2000)."], "against_photoemission": "This very pair wasn't compared. In the check's HfO₂ on Ge, the insulator's conduction edge over the channel's valence edge is 0.52 eV above one group's measured value, and the barrier for holes is within 0.1 eV of what follows from that group's gap of the insulator. This design may miss by another amount.", "this_stack": {"electron_barrier_ev": 2.658, "hole_barrier_ev": 3.204, "r2scan_gap_at_one_k_point_ev": 0.698}, "mean_of_all_stacks": {"electron_barrier_ev": 2.826, "hole_barrier_ev": 3.035, "percent_with_a_gap": 90.0}, "partly_crystallised": false, "strongest_bragg_peak_of_the_cations": 0.287, "mean_atom_of_the_channel_faces": {"bonds_to_insulator_anions": 2.062, "bonds_to_insulator_cations": 0.0, "bonds_along_the_face": 0.0, "share_with_under_four_bonds": 0.125}, "largest_force_left_ev_angstrom": 0.058, "quench_ps": 14.1, "structure_from_learned_potential": {"lattice_angstrom": [[11.361, 0.0, 0.0], [0.0, 11.361, 0.0], [0.0, 0.0, 30.773]], "sites_fractional": [["Ge", 0.9683, 0.9827, 0.4665], ["Ge", 0.2501, 0.3183, 0.4681], ["Ge", 0.9859, 0.5451, 0.4596], ["Ge", 0.2254, 0.7271, 0.4693], ["Ge", 0.5208, 0.0212, 0.4526], ["Ge", 0.728, 0.2293, 0.4593], ["Ge", 0.4973, 0.483, 0.463], ["Ge", 0.7448, 0.7961, 0.4934], ["Ge", 0.1096, 0.3989, 0.414], ["Ge", 0.363, 0.1473, 0.421], ["Ge", 0.1242, 0.8761, 0.4214], ["Ge", 0.3766, 0.6293, 0.4202], ["Ge", 0.6204, 0.3719, 0.4127], ["Ge", 0.8743, 0.1232, 0.4144], ["Ge", 0.6406, 0.8639, 0.4183], ["Ge", 0.8434, 0.6593, 0.4157], ["Ge", 0.0014, 0.2517, 0.3705], ["Ge", 0.2497, 0.0047, 0.3741], ["Ge", 0.9989, 0.7535, 0.3711], ["Ge", 0.2537, 0.5071, 0.3699], ["Ge", 0.4938, 0.2479, 0.3688], ["Ge", 0.7506, 0.9968, 0.3692], ["Ge", 0.5019, 0.7515, 0.3721], ["Ge", 0.7531, 0.502, 0.3703], ["Ge", 0.125, 0.125, 0.323], ["Ge", 0.375, 0.375, 0.323], ["Ge", 0.125, 0.625, 0.323], ["Ge", 0.375, 0.875, 0.323], ["Ge", 0.625, 0.125, 0.323], ["Ge", 0.875, 0.375, 0.323], ["Ge", 0.625, 0.625, 0.323], ["Ge", 0.875, 0.875, 0.323], ["Ge", 0.0, 0.0, 0.2769], ["Ge", 0.25, 0.25, 0.2769], ["Ge", 0.0, 0.5, 0.2769], ["Ge", 0.25, 0.75, 0.2769], ["Ge", 0.5, 0.0, 0.2769], ["Ge", 0.75, 0.25, 0.2769], ["Ge", 0.5, 0.5, 0.2769], ["Ge", 0.75, 0.75, 0.2769], ["Ge", 0.125, 0.375, 0.2307], ["Ge", 0.375, 0.125, 0.2307], ["Ge", 0.125, 0.875, 0.2307], ["Ge", 0.375, 0.625, 0.2307], ["Ge", 0.625, 0.375, 0.2307], ["Ge", 0.875, 0.125, 0.2307], ["Ge", 0.625, 0.875, 0.2307], ["Ge", 0.875, 0.625, 0.2307], ["Ge", 0.0, 0.25, 0.1846], ["Ge", 0.25, 0.0, 0.1846], ["Ge", 0.0, 0.75, 0.1846], ["Ge", 0.25, 0.5, 0.1846], ["Ge", 0.5, 0.25, 0.1846], ["Ge", 0.75, 0.0, 0.1846], ["Ge", 0.5, 0.75, 0.1846], ["Ge", 0.75, 0.5, 0.1846], ["Ge", 0.125, 0.125, 0.1384], ["Ge", 0.375, 0.375, 0.1384], ["Ge", 0.125, 0.625, 0.1384], ["Ge", 0.375, 0.875, 0.1384], ["Ge", 0.625, 0.125, 0.1384], ["Ge", 0.875, 0.375, 0.1384], ["Ge", 0.625, 0.625, 0.1384], ["Ge", 0.875, 0.875, 0.1384], ["Ge", 0.0015, 0.9925, 0.092], ["Ge", 0.251, 0.2533, 0.0915], ["Ge", 0.0084, 0.4935, 0.0897], ["Ge", 0.2512, 0.7487, 0.0913], ["Ge", 0.5057, 0.992, 0.0905], ["Ge", 0.7601, 0.2379, 0.0913], ["Ge", 0.511, 0.4912, 0.0927], ["Ge", 0.7506, 0.7521, 0.0915], ["Ge", 0.1363, 0.3742, 0.0392], ["Ge", 0.38, 0.1279, 0.0487], ["Ge", 0.1261, 0.8745, 0.0447], ["Ge", 0.3839, 0.6205, 0.05], ["Ge", 0.6448, 0.365, 0.046], ["Ge", 0.8773, 0.106, 0.0426], ["Ge", 0.6487, 0.8886, 0.0412], ["Ge", 0.885, 0.6257, 0.0475], ["Ge", 0.0151, 0.2252, 0.0], ["Ge", 0.2292, 0.0309, 0.0051], ["Ge", 0.9941, 0.7555, 0.9978], ["Ge", 0.3097, 0.4735, 0.9973], ["Ge", 0.5102, 0.2464, 0.0016], ["Ge", 0.8177, 0.9741, 0.9757], ["Ge", 0.5301, 0.7291, 0.0061], ["Ge", 0.7503, 0.5161, 0.0003], ["O", 0.9173, 0.276, 0.9595], ["Hf", 0.0444, 0.8941, 0.7962], ["O", 0.8388, 0.623, 0.5898], ["Hf", 0.8382, 0.494, 0.6323], ["O", 0.141, 0.3278, 0.5083], ["Hf", 0.3479, 0.7332, 0.8485], ["O", 0.9308, 0.925, 0.6967], ["Hf", 0.7724, 0.1839, 0.648], ["O", 0.943, 0.309, 0.7761], ["O", 0.0074, 0.8645, 0.8621], ["O", 0.204, 0.368, 0.5909], ["Hf", 0.864, 0.2042, 0.8241], ["Si", 0.235, 0.1175, 0.7678], ["O", 0.379, 0.3969, 0.4868], ["Hf", 0.0408, 0.0435, 0.578], ["Hf", 0.8032, 0.5936, 0.8864], ["Hf", 0.8475, 0.945, 0.8765], ["O", 0.4658, 0.0109, 0.6595], ["O", 0.3774, 0.8511, 0.7969], ["Hf", 0.7974, 0.6716, 0.7719], ["O", 0.4642, 0.4067, 0.8119], ["O", 0.1682, 0.7657, 0.8165], ["Si", 0.0856, 0.5757, 0.6883], ["O", 0.3934, 0.0977, 0.5651], ["Hf", 0.6118, 0.8214, 0.59], ["Si", 0.2314, 0.6291, 0.6081], ["O", 0.5261, 0.7581, 0.8484], ["Hf", 0.2228, 0.134, 0.6743], ["Hf", 0.5341, 0.0889, 0.7129], ["O", 0.66, 0.9478, 0.8528], ["O", 0.1909, 0.547, 0.6521], ["O", 0.9171, 0.0003, 0.9315], ["Hf", 0.5376, 0.5258, 0.6094], ["O", 0.9847, 0.4716, 0.6876], ["O", 0.4398, 0.8685, 0.5885], ["O", 0.1614, 0.0355, 0.803], ["O", 0.4677, 0.3621, 0.5978], ["O", 0.287, 0.2154, 0.8018], ["O", 0.1274, 0.1563, 0.7341], ["O", 0.0502, 0.7161, 0.9465], ["Hf", 0.7916, 0.323, 0.9184], ["O", 0.264, 0.3326, 0.8813], ["Hf", 0.5932, 0.0899, 0.9012], ["O", 0.7673, 0.1635, 0.8858], ["O", 0.3905, 0.7485, 0.7103], ["O", 0.5999, 0.5149, 0.7461], ["O", 0.7204, 0.5877, 0.8271], ["O", 0.4483, 0.5583, 0.8707], ["Hf", 0.0196, 0.3028, 0.7139], ["Hf", 0.5454, 0.5698, 0.8093], ["O", 0.254, 0.0644, 0.8931], ["O", 0.6122, 0.5148, 0.4994], ["O", 0.9187, 0.5517, 0.7738], ["O", 0.3645, 0.6171, 0.7956], ["Hf", 0.1904, 0.1919, 0.8573], ["O", 0.7003, 0.9113, 0.5386], ["O", 0.9473, 0.4017, 0.5972], ["O", 0.5756, 0.1614, 0.9601], ["Hf", 0.7528, 0.5524, 0.5395], ["O", 0.7952, 0.7736, 0.8882], ["O", 0.229, 0.9509, 0.669], ["O", 0.9282, 0.2019, 0.6797], ["O", 0.3584, 0.2235, 0.6519], ["O", 0.6559, 0.5495, 0.6614], ["O", 0.1614, 0.5995, 0.7317], ["O", 0.4385, 0.9468, 0.4912], ["O", 0.6528, 0.1395, 0.5909], ["Hf", 0.5338, 0.2399, 0.8047], ["O", 0.5986, 0.7202, 0.7729], ["O", 0.5872, 0.2215, 0.6639], ["O", 0.8548, 0.8262, 0.9895], ["O", 0.0172, 0.6898, 0.6711], ["Hf", 0.9883, 0.4507, 0.8183], ["O", 0.7832, 0.2485, 0.5123], ["O", 0.6989, 0.9505, 0.9349], ["O", 0.1173, 0.6141, 0.48], ["Hf", 0.7623, 0.8995, 0.6931], ["O", 0.1299, 0.1316, 0.9786], ["O", 0.7239, 0.8848, 0.6325], ["O", 0.8712, 0.119, 0.5949], ["O", 0.3608, 0.5702, 0.602], ["O", 0.129, 0.8468, 0.7393], ["Hf", 0.0782, 0.4368, 0.5563], ["O", 0.5324, 0.742, 0.6469], ["Hf", 0.2569, 0.7315, 0.7549], ["Hf", 0.512, 0.5151, 0.9311], ["Hf", 0.4846, 0.1864, 0.606], ["Hf", 0.5708, 0.6691, 0.7058], ["O", 0.6365, 0.1063, 0.4815], ["Hf", 0.596, 0.3839, 0.6975], ["Hf", 0.3021, 0.3934, 0.6402], ["O", 0.5298, 0.0673, 0.7824], ["O", 0.6038, 0.5826, 0.9906], ["Si", 0.323, 0.9546, 0.9134], ["O", 0.2784, 0.7779, 0.5182], ["O", 0.64, 0.6285, 0.9092], ["O", 0.761, 0.3549, 0.6701], ["O", 0.2286, 0.6059, 0.871], ["O", 0.4564, 0.4723, 0.6727], ["O", 0.1793, 0.3224, 0.6839], ["O", 0.8185, 0.5023, 0.9463], ["Hf", 0.3804, 0.8544, 0.6534], ["O", 0.9334, 0.0422, 0.5191], ["O", 0.4981, 0.7639, 0.9516], ["Hf", 0.0959, 0.7207, 0.8845], ["O", 0.6092, 0.6567, 0.5692], ["O", 0.7191, 0.0741, 0.6961], ["O", 0.8491, 0.4032, 0.865], ["O", 0.4651, 0.9549, 0.9012], ["O", 0.3098, 0.9538, 0.9656], ["O", 0.7461, 0.7201, 0.7105], ["O", 0.2371, 0.7619, 0.6268], ["Hf", 0.6113, 0.8072, 0.9035], ["Hf", 0.5487, 0.8932, 0.7957], ["O", 0.0199, 0.8988, 0.6089], ["O", 0.9764, 0.5997, 0.8633], ["O", 0.171, 0.0041, 0.538], ["O", 0.7042, 0.2529, 0.8054], ["O", 0.9189, 0.5009, 0.5104], ["O", 0.3413, 0.5527, 0.9502], ["O", 0.2648, 0.8312, 0.8949], ["O", 0.8808, 0.8532, 0.4714], ["O", 0.5247, 0.2637, 0.7384], ["O", 0.0228, 0.2468, 0.8535], ["O", 0.4308, 0.372, 0.9788], ["O", 0.5979, 0.9096, 0.73], ["O", 0.902, 0.0343, 0.8203], ["O", 0.1543, 0.4433, 0.8071], ["Hf", 0.0698, 0.8574, 0.6673], ["Hf", 0.3323, 0.9431, 0.5409], ["O", 0.8848, 0.8108, 0.7855], ["Hf", 0.7629, 0.0926, 0.5432], ["O", 0.137, 0.5969, 0.5716], ["O", 0.123, 0.1302, 0.6236], ["O", 0.5004, 0.1884, 0.865], ["Hf", 0.3013, 0.4588, 0.8409], ["O", 0.3354, 0.0841, 0.7322], ["O", 0.6268, 0.3828, 0.9222], ["O", 0.6982, 0.4449, 0.5869]]}, "structure_after_r2scan": {"lattice_angstrom": [[11.361, 0.0, 0.0], [0.0, 11.361, 0.0], [0.0, 0.0, 30.773]], "sites_fractional": [["Ge", 0.9633, 0.9871, 0.4662], ["Ge", 0.243, 0.3276, 0.4696], ["Ge", 0.9797, 0.5509, 0.4597], ["Ge", 0.2203, 0.7313, 0.4683], ["Ge", 0.5251, 0.0135, 0.4528], ["Ge", 0.7254, 0.2291, 0.4585], ["Ge", 0.4924, 0.4868, 0.4624], ["Ge", 0.7442, 0.803, 0.4979], ["Ge", 0.1039, 0.3999, 0.4124], ["Ge", 0.3658, 0.1415, 0.42], ["Ge", 0.1206, 0.8796, 0.4219], ["Ge", 0.3727, 0.6327, 0.4209], ["Ge", 0.6152, 0.3719, 0.4137], ["Ge", 0.8714, 0.1252, 0.4145], ["Ge", 0.6464, 0.8518, 0.4163], ["Ge", 0.8411, 0.6576, 0.412], ["Ge", 0.9992, 0.2504, 0.3696], ["Ge", 0.2492, 0.0032, 0.3731], ["Ge", 0.999, 0.7549, 0.3707], ["Ge", 0.2537, 0.507, 0.3704], ["Ge", 0.4936, 0.2463, 0.3685], ["Ge", 0.7492, 0.9957, 0.3692], ["Ge", 0.4993, 0.75, 0.3709], ["Ge", 0.7485, 0.4991, 0.3697], ["Ge", 0.125, 0.125, 0.323], ["Ge", 0.375, 0.375, 0.323], ["Ge", 0.125, 0.625, 0.323], ["Ge", 0.375, 0.875, 0.323], ["Ge", 0.625, 0.125, 0.323], ["Ge", 0.875, 0.375, 0.323], ["Ge", 0.625, 0.625, 0.323], ["Ge", 0.875, 0.875, 0.323], ["Ge", 0.0, 0.0, 0.2769], ["Ge", 0.25, 0.25, 0.2769], ["Ge", 0.0, 0.5, 0.2769], ["Ge", 0.25, 0.75, 0.2769], ["Ge", 0.5, 0.0, 0.2769], ["Ge", 0.75, 0.25, 0.2769], ["Ge", 0.5, 0.5, 0.2769], ["Ge", 0.75, 0.75, 0.2769], ["Ge", 0.125, 0.375, 0.2307], ["Ge", 0.375, 0.125, 0.2307], ["Ge", 0.125, 0.875, 0.2307], ["Ge", 0.375, 0.625, 0.2307], ["Ge", 0.625, 0.375, 0.2307], ["Ge", 0.875, 0.125, 0.2307], ["Ge", 0.625, 0.875, 0.2307], ["Ge", 0.875, 0.625, 0.2307], ["Ge", 0.0, 0.25, 0.1846], ["Ge", 0.25, 0.0, 0.1846], ["Ge", 0.0, 0.75, 0.1846], ["Ge", 0.25, 0.5, 0.1846], ["Ge", 0.5, 0.25, 0.1846], ["Ge", 0.75, 0.0, 0.1846], ["Ge", 0.5, 0.75, 0.1846], ["Ge", 0.75, 0.5, 0.1846], ["Ge", 0.125, 0.125, 0.1384], ["Ge", 0.375, 0.375, 0.1384], ["Ge", 0.125, 0.625, 0.1384], ["Ge", 0.375, 0.875, 0.1384], ["Ge", 0.625, 0.125, 0.1384], ["Ge", 0.875, 0.375, 0.1384], ["Ge", 0.625, 0.625, 0.1384], ["Ge", 0.875, 0.875, 0.1384], ["Ge", 0.0, 0.9939, 0.0927], ["Ge", 0.2493, 0.255, 0.0919], ["Ge", 0.0073, 0.4943, 0.0906], ["Ge", 0.25, 0.7492, 0.092], ["Ge", 0.504, 0.9944, 0.0906], ["Ge", 0.7586, 0.2391, 0.0915], ["Ge", 0.5099, 0.493, 0.0929], ["Ge", 0.75, 0.7535, 0.0915], ["Ge", 0.1329, 0.3755, 0.0391], ["Ge", 0.3772, 0.1298, 0.0486], ["Ge", 0.1241, 0.8752, 0.045], ["Ge", 0.3816, 0.6215, 0.0502], ["Ge", 0.6421, 0.366, 0.0455], ["Ge", 0.8762, 0.1079, 0.043], ["Ge", 0.6445, 0.8889, 0.0406], ["Ge", 0.8836, 0.6262, 0.0482], ["Ge", 0.0116, 0.2265, 0.0011], ["Ge", 0.2241, 0.0343, 0.006], ["Ge", 0.99, 0.7572, 0.9989], ["Ge", 0.3052, 0.4774, 0.9984], ["Ge", 0.5046, 0.2509, 0.0019], ["Ge", 0.8064, 0.9717, 0.9794], ["Ge", 0.5256, 0.7308, 0.0073], ["Ge", 0.7467, 0.5197, 0.0016], ["O", 0.9131, 0.2787, 0.9607], ["Hf", 0.0423, 0.9017, 0.7991], ["O", 0.8227, 0.6354, 0.5913], ["Hf", 0.8255, 0.507, 0.6342], ["O", 0.1281, 0.348, 0.5068], ["Hf", 0.3438, 0.7396, 0.8499], ["O", 0.9248, 0.933, 0.6959], ["Hf", 0.7641, 0.1932, 0.6478], ["O", 0.9359, 0.3159, 0.7775], ["O", 0.004, 0.8685, 0.8646], ["O", 0.1877, 0.3732, 0.5893], ["Hf", 0.8602, 0.211, 0.8269], ["Si", 0.2305, 0.1262, 0.7689], ["O", 0.3708, 0.4061, 0.4866], ["Hf", 0.0352, 0.0449, 0.5792], ["Hf", 0.7984, 0.5961, 0.8874], ["Hf", 0.8439, 0.9492, 0.8792], ["O", 0.4566, 0.0161, 0.6604], ["O", 0.3755, 0.8572, 0.7977], ["Hf", 0.7969, 0.6805, 0.7735], ["O", 0.4636, 0.4117, 0.8132], ["O", 0.1657, 0.7729, 0.818], ["Si", 0.078, 0.5804, 0.6897], ["O", 0.4015, 0.1011, 0.56], ["Hf", 0.6015, 0.8244, 0.5913], ["Si", 0.221, 0.6341, 0.6096], ["O", 0.5225, 0.7623, 0.8489], ["Hf", 0.216, 0.1375, 0.6756], ["Hf", 0.5295, 0.0942, 0.7124], ["O", 0.6566, 0.9521, 0.8534], ["O", 0.1798, 0.5488, 0.6524], ["O", 0.9072, 0.0041, 0.9353], ["Hf", 0.5246, 0.5255, 0.6087], ["O", 0.978, 0.476, 0.69], ["O", 0.4287, 0.8724, 0.5893], ["O", 0.1598, 0.0436, 0.8046], ["O", 0.4584, 0.3656, 0.5923], ["O", 0.2833, 0.225, 0.8024], ["O", 0.1213, 0.1634, 0.7359], ["O", 0.0481, 0.7159, 0.9479], ["Hf", 0.7857, 0.327, 0.9208], ["O", 0.263, 0.3384, 0.8819], ["Hf", 0.5886, 0.0926, 0.9016], ["O", 0.7625, 0.1689, 0.8873], ["O", 0.385, 0.7552, 0.7119], ["O", 0.5803, 0.5269, 0.7452], ["O", 0.718, 0.5896, 0.8273], ["O", 0.4439, 0.5634, 0.8716], ["Hf", 0.0115, 0.3075, 0.7157], ["Hf", 0.5416, 0.5766, 0.8105], ["O", 0.2507, 0.0692, 0.894], ["O", 0.6062, 0.5185, 0.4998], ["O", 0.917, 0.5597, 0.7751], ["O", 0.3602, 0.6239, 0.7968], ["Hf", 0.1886, 0.1979, 0.8584], ["O", 0.6962, 0.9156, 0.5393], ["O", 0.9341, 0.417, 0.5983], ["O", 0.5686, 0.1672, 0.9595], ["Hf", 0.7422, 0.5587, 0.5407], ["O", 0.7906, 0.7766, 0.8885], ["O", 0.2223, 0.9547, 0.6713], ["O", 0.916, 0.2104, 0.6818], ["O", 0.3443, 0.2231, 0.6465], ["O", 0.639, 0.5584, 0.662], ["O", 0.1577, 0.6058, 0.732], ["O", 0.4439, 0.9378, 0.4913], ["O", 0.6494, 0.1476, 0.5908], ["Hf", 0.5308, 0.2443, 0.8048], ["O", 0.6023, 0.7279, 0.775], ["O", 0.5764, 0.2281, 0.6631], ["O", 0.8503, 0.8224, 0.9878], ["O", 0.0092, 0.6944, 0.6725], ["Hf", 0.9843, 0.4562, 0.8197], ["O", 0.777, 0.2521, 0.5118], ["O", 0.6919, 0.9529, 0.9357], ["O", 0.1091, 0.6211, 0.4795], ["Hf", 0.7573, 0.9052, 0.6919], ["O", 0.1257, 0.1333, 0.9788], ["O", 0.7195, 0.8901, 0.6314], ["O", 0.8671, 0.1245, 0.5955], ["O", 0.3495, 0.5748, 0.6021], ["O", 0.1221, 0.8522, 0.7413], ["Hf", 0.0639, 0.4503, 0.5566], ["O", 0.5282, 0.7563, 0.6487], ["Hf", 0.2513, 0.7379, 0.7564], ["Hf", 0.5065, 0.5219, 0.9325], ["Hf", 0.479, 0.1941, 0.6035], ["Hf", 0.5687, 0.6852, 0.7078], ["O", 0.638, 0.1024, 0.4803], ["Hf", 0.5849, 0.3914, 0.6977], ["Hf", 0.2871, 0.3933, 0.6387], ["O", 0.5308, 0.0709, 0.7814], ["O", 0.6019, 0.5869, 0.9912], ["Si", 0.3187, 0.959, 0.9146], ["O", 0.2704, 0.784, 0.5173], ["O", 0.6362, 0.6322, 0.9091], ["O", 0.7497, 0.3644, 0.6701], ["O", 0.2252, 0.6108, 0.8713], ["O", 0.444, 0.4596, 0.6689], ["O", 0.1715, 0.3242, 0.6836], ["O", 0.8144, 0.5068, 0.9476], ["Hf", 0.3723, 0.8598, 0.6548], ["O", 0.9303, 0.0453, 0.5196], ["O", 0.4944, 0.7618, 0.9521], ["Hf", 0.0922, 0.7233, 0.8862], ["O", 0.5951, 0.6609, 0.5696], ["O", 0.711, 0.0791, 0.6947], ["O", 0.8451, 0.4045, 0.8668], ["O", 0.4599, 0.9568, 0.9015], ["O", 0.3079, 0.9587, 0.9667], ["O", 0.7471, 0.7259, 0.7112], ["O", 0.2288, 0.7647, 0.6299], ["Hf", 0.6073, 0.8098, 0.9043], ["Hf", 0.5461, 0.8982, 0.7965], ["O", 0.0151, 0.8988, 0.609], ["O", 0.9719, 0.6039, 0.8645], ["O", 0.1711, 0.0121, 0.5408], ["O", 0.7004, 0.2579, 0.8062], ["O", 0.9104, 0.5118, 0.5108], ["O", 0.3357, 0.5571, 0.9511], ["O", 0.2594, 0.836, 0.8963], ["O", 0.8707, 0.8614, 0.471], ["O", 0.5204, 0.2684, 0.7387], ["O", 0.0221, 0.2546, 0.8539], ["O", 0.4242, 0.3754, 0.9794], ["O", 0.5925, 0.9086, 0.7289], ["O", 0.9011, 0.0413, 0.8235], ["O", 0.1497, 0.4501, 0.808], ["Hf", 0.0637, 0.8618, 0.668], ["Hf", 0.3311, 0.9464, 0.5399], ["O", 0.8834, 0.8192, 0.7873], ["Hf", 0.7599, 0.098, 0.5437], ["O", 0.1256, 0.6078, 0.5728], ["O", 0.1107, 0.1291, 0.6267], ["O", 0.4957, 0.1874, 0.8642], ["Hf", 0.2987, 0.4641, 0.8411], ["O", 0.3302, 0.0927, 0.733], ["O", 0.6215, 0.3901, 0.9232], ["O", 0.6902, 0.4516, 0.5881]]}, "definitions": "The barrier for holes is the channel's valence edge less the insulator's, and that for electrons is the insulator's conduction edge less the channel's. By our own rule, the glass's valence edge passes over one filled level for every 20 anions, which in oxides usually puts it 0.2 to 0.7 eV under the highest, and with nitrogen can put it further. Its conduction edge passes over up to as many empty levels that are spread over fewer than ten atoms.", "run_times": ["r²SCAN and HSE06 on the channel's crystal in our DFT code (8 atoms): 44 s on 16 vCPUs (Intel Xeon).", "melt, quench and vibrations of the glass with PET-MAD, 6 runs (99 atoms): 1,576 to 2,757 s each on 4 vCPUs (AMD EPYC).", "r²SCAN relaxation of the glass in our DFT code, 6 runs (99 atoms): 158 to 299 s each on 16 vCPUs (AMD EPYC, Intel Xeon).", "levels of the glass in our DFT code, once with HSE06 and twice with dielectric-dependent PBE0, 6 runs (99 atoms): 419 to 753 s each on 16 vCPUs (AMD EPYC, Intel Xeon).", "melt and quench of the insulator on the channel with PET-MAD, 10 runs (227 atoms): 468 to 1,348 s each on 16 vCPUs (AMD EPYC, Intel Xeon).", "r²SCAN relaxation of the stack in our DFT code, 10 runs (227 atoms): 313 to 645 s each on 16 vCPUs (AMD EPYC, Intel Xeon)."]}